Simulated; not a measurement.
{"formula": "Co4Ni3", "space_group": "Immm", "property": "magnetocrystalline anisotropy and orbital moments", "method": {"name": "r²SCAN with spin–orbit coupling, in the projected form, by second variation, summed by tetrahedra", "program": "dft", "known_error": "On 20 ferromagnetic metals in our tests, given their measured structures and orders, it had the measured easy direction for 16 and the anisotropy constant within a factor of two for 10, but another order can reverse its sign. r²SCAN has no unique form for spins that can tilt. On 60 random magnets with small cells, in the DFT code but with smearing, older PAW data and coarser k-meshes, the spin–orbit part in its multicollinear form, which we trust less, differed from the projected form's by a median of 21%, and had the other sign for 6. In the projected form, second variation came within 10% of self-consistent runs for 56 of the 58 of those that had both."}, "notes": ["The anisotropy field is 2K/M, the magnetic hardness is √(K/μ₀M²), and the bound on the energy product is for a coercivity as large as that field.", "The anisotropy is for 0 K, and includes the dipolar energy. We haven't tested the orbital moments against measurements.", "An element's sites are numbered as they come in the structure.", "The remaining notes are on the crystal's structure and ground state.", "r²SCAN puts the magnetic metals Cr, Fe and Co too low in energy beside many of their compounds, so one that has been made can seem unstable, most of all where that element is among its competing phases.", "r²SCAN can give a metal moments that are too large, or that the real one lacks, and can choose the wrong order."], "caution": "Some of these results are doubtful; see the notes after them.", "values": {"anisotropy_constant_MJ_per_m3": 0.07, "anisotropy_energy_meV_per_magnetic_atom": 0.0047, "easy_axis": "c", "hard_axis": "a", "direction_is_clear_of_the_k_point_error": true, "anisotropy_field_T": 0.12, "magnetic_hardness_parameter": 0.2, "bound_on_the_energy_product_kJ_per_m3": 129, "spin_magnetisation_T": 1.48, "orbital_moments_μB": {"spins along c": {"Co1": 0.09, "Co2": 0.074, "Ni1": 0.038, "Ni2": 0.04}, "spins along b": {"Co1": 0.082, "Co2": 0.08, "Ni1": 0.048, "Ni2": 0.046}}}, "structure": {"cell": {"a": 2.423, "b": 3.598, "c": 17.09}, "sites": [["Co", "4i", 0, 0, 0.286], ["Co", "4i", 0, 0, 0.4284], ["Ni", "2a", 0, 0, 0], ["Ni", "4i", 0, 0, 0.1423]], "relaxed_in": "r²SCAN", "starting_structure": "a calculated one from the Alexandria database"}, "ground_state": {"method": "r²SCAN", "program": "dft", "energy_above_hull_meV_per_atom": 23, "magnetic_order": "ferromagnetic"}, "notes_on_the_results": {"notes": ["Spin–orbit coupling is added to the collinear state by second variation. In r²SCAN the spin moments within atomic spheres are Co1 1.97, Co2 1.99, Ni1 0.77, Ni2 0.75 μB. The magnetic atoms are taken to be those of Co1, Co2, Ni1 and Ni2.", "The easiest direction is c. Spins along b cost 0.0047 meV per magnetic atom more, and along a, the hardest, 0.1031. The barrier between the first two is K = 0.070 MJ/m³, to within about 0.033 from the k-points and how they are summed.", "In meV per magnetic atom, the energy along b less that along c is made of +0.0003 from spin–orbit coupling in second variation with smearing, +0.0006 from removing the smearing and +0.0038 from the dipolar fields between the atoms (without a sample's shape). Half the change in each element's spin–orbit energy is Co +0.0582, Ni −0.0578. That splits what two elements cause together equally between them, and would add up to the first part if second order were exact. The shares leave out what removing the smearing adds, so they are at best a rough guide to which element causes the anisotropy.", "Orbital moments are means over a site's atoms, projected on orthogonalised (Löwdin) atomic orbitals, in second variation, and positive where parallel to the atom's spin.", "The elements' parts nearly cancel, so second variation may be far off a self-consistent result.", "The dipolar part is summed over the spin density of the run without spin–orbit coupling. It leaves out each atom's field on itself, taking an atom to be all the points that lie nearest to it.", "In its projected form, r²SCAN sees the spin density only along the direction that is being tested, so a tilt of the spins away from that direction has no exchange field.", "The finest k-mesh has 5,400 points. The directions' energies are summed on it by tetrahedra, which have no smearing but converge more slowly with the k-mesh. The density, the spin and orbital moments and the elements' shares have a Gaussian smearing of 0.1 eV. The PAW data and the cutoff, of 561 eV, are the defaults of the DFT code."]}, "run_times": {"this_property": ["r²SCAN single point (7 atoms, 675 k-points, spin-polarised): 56 s on 4 vCPUs (Intel Xeon).", "NumPy and SciPy, dipolar sum over the spin density: 4 s on 4 vCPUs (Intel Xeon).", "r²SCAN single point with force-theorem magnetic anisotropy, continued from the converged state (7 atoms, 675 k-points, 5,400-point k-mesh for the non-self-consistent bands, spin-polarised): 9.2 min on 4 vCPUs (Intel Xeon).", "Together these used 41 vCPU-minutes."]}}